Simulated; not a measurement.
{"formula": "C17H14O5S", "space_group": "P-1", "property": "Bader charges", "method": {"name": "r²SCAN+rVV10, with Bader's analysis of the density", "program": "our DFT code", "known_error": "In our tests on over 100 crystals, our DFT code's and VASP's mean charges of an element differed by 0.01 e in the median, and by about 0.3 e at most, in perchlorates, where our DFT code's match a calculation with all the electrons."}, "notes": ["Sites are numbered by element in the order of the structure's list, and are given only where an element's atoms differ by 0.05 e or more.", "A Bader charge is not an oxidation state: in a salt it's usually smaller, and in an alloy it also counts how the atoms share the space.", "Our own script averages the atoms' charges, and gives any maximum of the density on a bond between two like atoms of a non-metal or metalloid to those atoms.", "The remaining notes are on the crystal's structure and ground state.", "In a crystal of molecules, the gap in r²SCAN+rVV10 was typically 35 to 45% narrower than by G₀W₀ in our tests."], "values": {"mean_charges_e": {"C": 0.12, "H": 0.08, "O": -1.27, "S": 3.19}, "charges_of_unlike_sites_e": {"C1": -0.02, "C2": 0.51, "C3": 0.0, "C4": 0.02, "C5": 0.03, "C6": -0.02, "C7": 0.0, "C8": -0.02, "C9": 1.49, "C10": -0.02, "C11": -0.01, "C12": 0.42, "C13": 0.01, "C14": -0.02, "C15": -0.03, "C16": -0.22, "C17": -0.02, "H1": 0.06, "H2": 0.05, "H3": 0.03, "H4": 0.09, "H5": 0.02, "H6": 0.06, "H7": 0.05, "H8": 0.05, "H9": 0.11, "H10": 0.1, "H11": 0.12, "H12": 0.08, "H13": 0.13, "H14": 0.12, "O1": -1.16, "O2": -1.37, "O3": -1.37, "O4": -1.23, "O5": -1.24}, "mean_basin_volumes_Å3": {"C": 10.1, "H": 6.6, "O": 16.8, "S": 5.8}}, "structure": {"cell": {"a": 7.301, "b": 8.019, "c": 13.102, "alpha": 88.87, "beta": 86.56, "gamma": 75.82}, "sites": [["C", "2i", 0.0183, 0.22, 0.3414], ["C", "2i", 0.0116, 0.2803, 0.6291], ["C", "2i", 0.0445, 0.7173, 0.5529], ["C", "2i", 0.0644, 0.2073, 0.5321], ["C", "2i", 0.1166, 0.2223, 0.7135], ["C", "2i", 0.1347, 0.7916, 0.9753], ["C", "2i", 0.1986, 0.5851, 0.5341], ["C", "2i", 0.2231, 0.0674, 0.5225], ["C", "2i", 0.2545, 0.5147, 0.434], ["C", "2i", 0.2521, 0.469, 0.9914], ["C", "2i", 0.2489, 0.6212, 0.9366], ["C", "2i", 0.2744, 0.0868, 0.6992], ["C", "2i", 0.328, 0.0056, 0.6055], ["C", "2i", 0.3513, 0.3107, 0.9529], ["C", "2i", 0.353, 0.6114, 0.8429], ["C", "2i", 0.4477, 0.3053, 0.8575], ["C", "2i", 0.4508, 0.4545, 0.8022], ["H", "2i", 0.0263, 0.0829, 0.3345], ["H", "2i", 0.0012, 0.8294, 0.937], ["H", "2i", 0.0771, 0.7088, 0.7139], ["H", "2i", 0.0762, 0.2829, 0.7873], ["H", "2i", 0.1006, 0.7886, 0.0574], ["H", "2i", 0.1609, 0.2363, 0.3222], ["H", "2i", 0.1766, 0.4746, 0.0656], ["H", "2i", 0.21, 0.892, 0.9597], ["H", "2i", 0.2638, 0.0065, 0.4488], ["H", "2i", 0.2869, 0.5246, 0.5946], ["H", "2i", 0.3542, 0.1938, 0.9963], ["H", "2i", 0.3583, 0.7284, 0.8011], ["H", "2i", 0.4482, 0.8953, 0.5989], ["H", "2i", 0.4709, 0.551, 0.2708], ["O", "2i", 0.1418, 0.5862, 0.355], ["O", "2i", 0.3416, 0.0095, 0.1231], ["O", "2i", 0.3502, 0.8662, 0.2935], ["O", "2i", 0.3886, 0.3959, 0.4111], ["O", "2i", 0.3811, 0.0243, 0.783], ["S", "2i", 0.4412, 0.8934, 0.1969]], "relaxed_in": "r²SCAN+rVV10", "starting_structure": "a measured one from the Crystallography Open Database"}, "ground_state": {"method": "r²SCAN+rVV10", "program": "our DFT code", "energy_above_hull_meV_per_atom": 222, "magnetic_order": "none"}, "notes_on_the_results": {"notes": ["The basins leave out 5% of the cell, where the density is under 0.001 electrons per bohr³."]}, "run_times": {"this_property": ["Our DFT code, r²SCAN+rVV10 single point with Bader charges (74 atoms, 60 k-points): 85 s on 16 vCPUs (Intel Xeon)."]}}